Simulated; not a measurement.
{"formula": "Ra2PtPuO6", "space_group": "Fm-3m", "property": "band gap", "method": {"name": "HSE06, without phonons or spin–orbit coupling", "program": "dft", "known_error": "We have no test on such magnets, and in our tests on four magnetic dioxides of actinides HSE06 missed the measured gap by 0.3 eV on average."}, "notes": ["Whether the gap is direct is judged in the zone of the magnetic cell, which is twice as large as the crystal's primitive cell and folds its bands.", "Spin–orbit coupling, which is left out, splits a partly filled f shell, and may change this gap markedly.", "The remaining notes are on the crystal's structure and ground state.", "Nearly all the compounds of Ra from which the hull is built are copies of like elements' compounds, so a missing competing phase is likelier than usual.", "A partly filled 5f shell has several states in r²SCAN, and a calculation can end in one that is up to 0.1 eV per atom above the lowest, with another gap and another ranking of the magnetic orders.", "r²SCAN puts the filled 5f levels of plutonium too high and the empty ones too low, so the real gap may be much wider than r²SCAN's, as it was by 1.5 to 2 eV in our tests of three dioxides.", "r²SCAN can choose the wrong magnetic order, or give one to a crystal that really has none."], "caution": "The crystal's structure or ground state is in some doubt; see the notes after the results.", "structure": {"cell": {"a": 8.499}, "sites": [["Ra", "8c", 0.25, 0.25, 0.25], ["Pt", "4a", 0, 0, 0], ["Pu", "4b", 0.5, 0.5, 0.5], ["O", "24e", 0.24, 0, 0]], "relaxed_in": "r²SCAN", "starting_structure": "a guess, made by putting other elements into another crystal's structure, with its cell estimated from like compounds, by learned potentials and a fit to DFT's volumes"}, "values": {"band_gap_eV": 2.71, "gap_type": "indirect", "least_direct_gap_eV": 2.78, "band_gap_with_spin_orbit_eV": null}, "ground_state": {"method": "r²SCAN", "program": "dft", "energy_above_hull_meV_per_atom": 0, "band_gap_eV": 1.1, "band_gap_with_spin_orbit_eV": 1.03, "magnetic_order": "antiferromagnetic", "kind_of_order_is_decided_in_this_method": false}, "notes_on_the_results": {"notes": ["HSE06 with spin–orbit coupling isn't set up here for magnets. The change that the coupling makes in r²SCAN would leave a gap of 2.64 eV, but what it does to this partly filled shell there needn't hold in HSE06.", "The remaining notes are on the crystal's structure and ground state.", "The ground state's moments on plutonium are the spins alone, without the orbital moments that spin–orbit coupling brings. The real moments on plutonium, and their order, may be quite different, or they may vanish.", "In its magnetic order, a distortion shifts atoms by up to 0.02 Å, which is averaged out in the structure that is given.", "Its orders lie further apart than couplings of spins could put them, mostly by their fillings of the 5f orbitals, so the order is in doubt."]}, "run_times": {"this_property": ["HSE06 single point with band energies, 2 runs (20 atoms, 16 k-points, bands at 5 k-points, spin-polarised): 4.3 to 7.5 min each on 32 vCPUs.", "PBEsol+U single point, 2 runs (20 atoms, 16 k-points, spin-polarised): 10 to 17 s each on 4 vCPUs (Intel Xeon).", "PBEsol+U search for the lowest filling of the orbitals (20 atoms, 16 k-points, spin-polarised, light settings): 1.9 min on 4 vCPUs (Intel Xeon).", "Together these used 6.4 vCPU-hours."]}}